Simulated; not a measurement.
{"formula": "YPS4", "space_group": "I4_1/acd", "property": "dielectric response", "method": {"name": "r²SCAN perturbation theory, at 0 K", "program": "dft", "known_error": "In our tests against measurements, in r²SCAN, electronic permittivities of main-group and closed-shell compounds were typically 4% too high (65 crystals), and static ones under 20 were 4% off (85, mostly measured at room temperature)."}, "notes": ["The indices and the reflectance, at normal incidence, hold well below the gap and above the vibrations, and the polarisability is by Clausius and Mossotti's relation. A single permittivity is a mean over directions, and the single index and the reflectance follow from the mean electronic permittivity. The principal indices are listed lowest first, and the birefringence is their spread.", "Tensors have x along a and y in the plane of a and b, and a Born tensor is that of the atom at its site's listed position, with a row for each direction of the field. An element's sites are numbered in the structure's order.", "The listed frequencies are harmonic, at Γ and transverse, with each degenerate set given once. Stability away from Γ wasn't calculated.", "The remaining notes are on the crystal's structure and ground state.", "The gap in r²SCAN is typically 20 to 30% too narrow, by our tests."], "caution": "The crystal's structure or ground state is in some doubt; see the notes after the results.", "values": {"static_permittivity": 10.8, "electronic_permittivity": 5.47, "ionic_permittivity": 5.33, "refractive_index": 2.34, "principal_refractive_indices": [2.31, 2.31, 2.396], "birefringence": 0.086, "reflectance_below_the_gap": 0.161, "electronic_polarisability_Å3_per_formula_unit": 19.7, "static_permittivity_tensor": [[10.3, 0, 0], [0, 10.3, 0], [0, 0, 11.8]], "electronic_permittivity_tensor": [[5.34, 0, 0], [0, 5.34, 0], [0, 0, 5.74]], "born_charges_e": [{"site": "Y1", "mean": 3.71, "tensor": [[3.74, -0.25, 0], [0.25, 3.74, 0], [0, 0, 3.66]]}, {"site": "Y2", "mean": 3.85, "tensor": [[3.64, -0.27, 0], [-0.27, 3.64, 0], [0, 0, 4.27]]}, {"site": "P", "mean": 2.68, "tensor": [[1.48, 0, 0], [0, 3.52, -0.18], [0, 0.11, 3.04]]}, {"site": "S1", "mean": -1.63, "tensor": [[-0.87, -0.09, -0.38], [-0.01, -2.36, -0.02], [-0.5, -0.07, -1.65]]}, {"site": "S2", "mean": -1.6, "tensor": [[-2.14, -0.19, 0.12], [-0.24, -0.82, 0.01], [0.09, -0.1, -1.85]]}], "infrared_active_frequencies_cm-1": [64, 77, 85, 92, 113, 120, 120, 139, 141, 143, 144, 166, 177, 187, 205, 245, 254, 281, 287, 295, 295, 430, 562, 568, 573, 581, 584], "permittivity_that_each_adds": [0.21, 0.0, 0.04, 0.01, 0.23, 0.67, 0.23, 1.31, 0.06, 0.89, 0.01, 0.33, 0.12, 0.07, 0.01, 0.04, 0.02, 0.2, 0.01, 0.01, 0.4, 0.0, 0.01, 0.28, 0.16, 0.01, 0.0], "other_optical_frequencies_cm-1": [63, 67, 73, 77, 81, 82, 88, 99, 99, 99, 106, 106, 110, 113, 120, 122, 127, 130, 142, 143, 143, 146, 147, 150, 161, 163, 164, 165, 166, 167, 169, 170, 183, 190, 193, 195, 198, 198, 202, 211, 215, 246, 250, 256, 258, 259, 259, 261, 272, 273, 278, 283, 287, 291, 295, 308, 312, 312, 318, 425, 425, 430, 432, 433, 556, 559, 565, 569, 569, 576, 577, 578, 583, 589, 595, 600, 601], "highest_polar_longitudinal_frequency_cm-1": 602}, "structure": {"origin_choice": 2, "cell": {"a": 10.74, "c": 19.095}, "sites": [["Y", "8a", 0, 0.25, 0.375], ["Y", "8b", 0, 0.25, 0.125], ["P", "16e", 0.0377, 0, 0.25], ["S", "32g", 0.0661, 0.0043, 0.8391], ["S", "32g", 0.0882, 0.1133, 0.0034]], "relaxed_in": "r²SCAN", "starting_structure": "a measured one from the Crystallography Open Database"}, "ground_state": {"method": "r²SCAN", "program": "dft", "energy_above_hull_meV_per_atom": 0, "magnetic_order": "none"}, "notes_on_the_results": {"notes": ["Of the 5.33 that the ions add to the mean permittivity, 1.31 comes from the vibration at 139 cm⁻¹ (kinetic energy 56% Y and 39% S), 0.89 from that at 143 cm⁻¹ (61% S, 26% Y and 12% P) and 0.67 from that at 120 cm⁻¹ (65% S, 19% Y and 16% P). The lowest vibration that adds 0.1 or more is at 64 cm⁻¹ (62% S and 37% Y), and adds 0.21. The polar vibrations' mean frequency, weighted by what each adds and taken over inverse squares, is 138 cm⁻¹.", "The lowest optical vibration's kinetic energy is 50% Y and 40% S, and the highest one's 63% P and 37% S.", "The structure's symmetry forbids piezoelectricity.", "The remaining notes are on the crystal's structure and ground state.", "Only estimates put some other structures of this formula higher, so one may still be lower. They rest on stored DFT results in the DFT code's r²SCAN+rVV10, shifted by a fit to the scale of the DFT code's r²SCAN. Only the shift depends on structures that a learned potential relaxed."]}, "run_times": {"this_property": ["r²SCAN DFPT Γ-point phonons, permittivity and Born charges with their ground state (48 atoms, 16 k-points, further k-points of its own for the field's response): 2.5 min on 16 vCPUs (AMD EPYC)."]}}